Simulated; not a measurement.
{"formula": "HgZnS2", "space_group": "Cm", "property": "point defect", "of": {"defect": "La on Hg's site", "site": ["Hg", "2a", 0.2428, 0, 0.7271]}, "method": {"name": "DD-RSH-CAM supercell at one k-point, with the atoms held where r²SCAN left them after a search in PBEsol, and corrected for its size", "program": "VASP 6.6.1, with our DFT code for the band gap and the permittivities, and pydefect 0.10.1 for the correction", "known_error": "Seventeen donors' levels were 0.19 eV from measured ones on average, but the six deeper than 0.1 eV were 0.4 off and the worst 1.7."}, "notes": ["Only the nearest neighbours are listed, so longer bonds may be left out.", "A shallow level's depth isn't the hybrid's own, since the model takes its mass and permittivity from the study in r²SCAN."], "caution": "Some of these results are doubtful; see the notes after them.", "structure": {"cell": {"a": 13.21, "b": 3.96, "c": 6.98, "beta": 99.4}, "sites": [["Hg", "2a", 0, 0, 0], ["Hg", "2a", 0.2428, 0, 0.7271], ["Zn", "2a", 0.4916, 0, 0.4785], ["Zn", "2a", 0.7483, 0, 0.2392], ["S", "2a", 0.1968, 0, 0.0686], ["S", "2a", 0.4386, 0, 0.7799], ["S", "2a", 0.6703, 0, 0.5165], ["S", "2a", 0.9279, 0, 0.317]], "relaxed_in": "r²SCAN", "starting_structure": "a calculated one from the Alexandria database"}, "values": {"host_band_gap_eV": 1.91, "stable_charges": [1, 0], "transition_levels": [{"charges": "+1/0", "above_valence_band_eV": 1.91, "below_conduction_band_eV": 0.0, "kind": "shallow donor"}]}, "ground_state": {"method": "r²SCAN", "program": "our DFT code", "energy_above_hull_meV_per_atom": 29, "magnetic_order": "none"}, "notes_on_the_results": {"notes": ["Charges from +1 to −1 were calculated, in a supercell of 48 atoms whose images lie 10.6 Å apart. There, at one mean-value k-point, away from Γ, VASP relaxed ten defect structures with PBEsol, and then, with r²SCAN, the best at each charge that the defect held. A relaxation stops, often at its first step in the second functional, once it is predicted to gain under 4 meV more in the first or 8 meV in the second, and that gain is counted. One that runs out of steps may have up to 50 meV left. The size correction (after Kumagai and Oba) uses a static permittivity of 12.5 to 16.0 by axis. Of two sites it is on the one that is lowest at a charge of +1, by 0.02 eV in PBEsol. Its other charges were started only there, and on another site its levels may differ.", "VASP then ran DD-RSH-CAM on two of the defect's structures and on the perfect cell, with the atoms held. Those are the states that were stable in r²SCAN or might become so, with any other spin that lay lowest in PBEsol but that neither of the two could hold, and the hybrid hasn't tested any other charge. The valence-band top is the perfect cell's highest level, moved by r²SCAN's step from its k-point to the true top, and the gap of 1.9 eV is DD-RSH-CAM's by our DFT code. These values leave out spin–orbit coupling, which hardly changes the ground state's gap. DD-RSH-CAM's share of exact exchange falls from 100% at short range to 14% at long range, which is the inverse of the crystal's electronic permittivity, and is half way between at 0.4 Å.", "As the Fermi level rises through the gap, the defect's charge goes from +1 to 0. (+1/0) is shallow: no deeper state of its electron was found, and a hydrogen-like model with a calculated band mass of 0.13 free-electron masses binds it by under 0.01 eV. No negative state was found to be stable in the gap.", "Counting from the valence-band top, the study from r²SCAN's energies, in HSE06's gap of 1.5 eV, has (+1/0) shallow, under 0.01 eV from the conduction-band bottom by a hydrogen-like model.", "At a charge of +1, it has 4 S at 2.74 Å, where Hg had 4 S at 2.56 Å.", "In DD-RSH-CAM some of the charge is in a band at a charge of 0, so that state is left out.", "Where La has a partly filled d or f shell, its levels are less sure, since its structures and spins come from semilocal functionals, and a hybrid too can misplace such a shell. At a charge of −1 the extra electrons spread widely from each of the search's usual starting structures that settled in PBEsol, whose conduction band lies too low. So three distorted starting structures were relaxed again at a k-point where that band lies 0.49 eV higher. The lowest structure that kept those electrons localised gave no such state back at the usual k-point, with its atoms held. A DX centre isn't ruled out.", "These further numbers aren't settled. A state at a charge of 0 isn't counted, since some of the charge is in a band. If it is counted, then by DD-RSH-CAM's own states, at +1 and 0, (+1/0) lies 0.70 eV inside the conduction band. The energy of so spread an electron depends on the cell. At its one k-point, the perfect crystal's lowest empty level lies 1.02 eV above the conduction-band bottom, and the electron gains up to 0.25 eV by exchange with itself.", "The remaining notes are on the crystal's structure and ground state.", "Without spin–orbit coupling, a narrow gap in r²SCAN of a compound of Sb, Te, Hg or Tl can be too wide as well as too narrow."]}, "run_times": {"this_property": ["Our DFT code, r²SCAN DFPT permittivity and Born charges with their ground state (8 atoms, 128 k-points, further k-points of its own for the field's response): 41 s on 16 vCPUs (AMD EPYC).", "Our DFT code, RPA@r²SCAN dielectric matrix at one q-point with its ground state (8 atoms, 4 k-points, 751 empty bands, 150 eV screening cutoff): 14 s on 16 vCPUs (Intel Xeon).", "Our DFT code, DD-RSH-CAM single point (8 atoms, 80 k-points): 67 s on 16 vCPUs (Intel Xeon).", "Our DFT code, r²SCAN single point (8 atoms, 60 k-points): 12 s on 4 vCPUs (Intel Xeon).", "Our DFT code, HSE06 single point (8 atoms, 80 k-points): 56 s on 16 vCPUs (Intel Xeon).", "Our DFT code, r²SCAN single point with band energies (8 atoms, 135 k-points, bands at 4 k-points): 21 s on 4 vCPUs (Intel Xeon).", "Our DFT code, r²SCAN DFPT Γ-point phonons, permittivity and Born charges with their ground state (8 atoms, 128 k-points, further k-points of its own for the field's response): 67 s on 16 vCPUs (AMD EPYC).", "pydefect, finite-size charge corrections, 11 runs: 2 to 4 s each on 4 vCPUs, summing to 24 s.", "Its runs, timed or not, include those on the perfect crystal, and the semilocal search for the defect's structures."]}}